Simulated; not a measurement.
{"formula": "Pd6Pt3Zn", "space_group": "P2_1/m", "property": "plasma frequency and Fermi velocity", "method": {"name": "r²SCAN", "program": "The DFT code and BoltzTraP2 26.3.1", "known_error": "In our tests on 28 metals, its plasma frequencies missed the measured ones by 13% in the median and were mostly too high, most of all in the magnets Fe and FeSn, at 1.7 and 2.6 times the measured."}, "notes": ["The sums over the Fermi surface are at 300 K, without spin–orbit coupling. The plasma frequency is Drude's, unscreened. All electrons are taken to have one mean free path λ, which isn't calculated. Correlations that make electrons heavier are left out."], "caution": "Some of these results are doubtful; see the notes after them.", "structure": {"cell": {"a": 8.65, "b": 3.924, "c": 8.731, "beta": 91.03}, "sites": [["Pd", "2e", 0.0475, 0.25, 0.3948], ["Pd", "2e", 0.1515, 0.25, 0.6965], ["Pd", "2e", 0.2347, 0.25, 0.997], ["Pd", "2e", 0.4485, 0.25, 0.5991], ["Pd", "2e", 0.6548, 0.25, 0.199], ["Pd", "2e", 0.8629, 0.25, 0.814], ["Pt", "2e", 0.3477, 0.25, 0.2955], ["Pt", "2e", 0.5505, 0.25, 0.9003], ["Pt", "2e", 0.7507, 0.25, 0.5076], ["Zn", "2e", 0.9454, 0.25, 0.1083]], "relaxed_in": "r²SCAN", "starting_structure": "a calculated one from the Alexandria database"}, "values": {"plasma_frequency_eV": 3.56, "rms_fermi_velocity_1e5_m_per_s": 2.28, "resistivity_times_mean_free_path_1e-16_ohm_m2": 10.7, "lowest_plasma_frequency_eV": 3.37, "highest_plasma_frequency_eV": 3.8, "resistivity_times_mean_free_path_along_best_axis_1e-16_ohm_m2": 9.61, "resistivity_times_mean_free_path_along_worst_axis_1e-16_ohm_m2": 12.1}, "ground_state": {"method": "r²SCAN", "program": "dft", "energy_above_hull_meV_per_atom": 14, "magnetic_order": "none"}, "notes_on_the_results": {"notes": ["The plasma frequency is 3.80 eV along b, 3.50 at 9° from c and 3.37 at 9° from the normal to the bc plane, with a root mean square of 3.56. On their own k-mesh, these sums have 1.38 states per eV and atom at the Fermi level.", "The resistivity times λ is 9.61 × 10⁻¹⁶ Ω m² along b, 10.7 at 2° from c and 12.1 at 2° from the normal to the bc plane, with a harmonic mean of 10.7.", "These figures aren't quite converged: between the two densest k-meshes that were used, the lowest, the middle and the highest plasma frequency differ by 0.13, 0.12 and 0.16 eV, and their root mean square by 4%.", "A check of the slopes at some points suggests that the interpolation makes the plasma frequency about 4% too low."]}, "run_times": {"this_property": ["r²SCAN single point with band energies, 41 runs (20 atoms, 160 k-points): from 44 s to 2.3 min (both of those: bands at 493 k-points) on 16 vCPUs, summing to 54 min.", "BoltzTraP2, band interpolation and Boltzmann transport, 4 runs (20 atoms): from 5 s (16 bands, 80 irreducible k-points) to 15 s (17 bands, 1,403 irreducible k-points) on 4 vCPUs (AMD EPYC), summing to 34 s.", "BoltzTraP2, band interpolation and Boltzmann transport, 2 runs (20 atoms, 17 bands): 43 s (3,842 irreducible k-points) and 5.7 min (10,848 irreducible k-points) on 32 vCPUs.", "Together these used 18 vCPU-hours."]}}